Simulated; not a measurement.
{"formula": "La2MgPd3Ge4", "space_group": "P-4m2", "property": "orbital make-up of the electronic states", "method": {"name": "r²SCAN, with Löwdin's projections of the states", "program": "our DFT code", "known_error": "In our tests on 61 crystals, our DFT code and VASP agreed within 0.05 eV on a centre and 1 point on a share nine times in ten, but another choice of orbitals often changes a share by 10 to 60% of itself, and typically moves a centre by 0.1 eV, or by 0.3 for an early metal's d and 0.7 for a metal's p."}, "notes": ["Our DFT code projects the states on free atoms' orbitals, made orthogonal by Löwdin's method, and our own script averages over energy, so counts and shares are approximate.", "A shell's centre is the mean energy of the middle 80% of its filled states, over all its element's atoms, and its marks are the means around their 10% and 90% points. Its count includes its share of the bonds, so a formally empty shell has one too.", "Energies are from the Fermi level, and states are counted down to −12 eV, or −17 for La 5d, Ge 4s and Ge 4p. A shell may have gaps between its marks, so its centre is a mean and needn't be a level. Weight in a distant band can pull a mark far out, and the centre too.", "Densities of states are of both spins, and are converged to about 5%, except beside narrow peaks and in dips. Those at the Fermi level are averaged over about 0.1 eV, so beside a steep edge they take in its tail.", "The rest of the states lies in shells that aren't named, such as most elements' outer s, or in no orbital, as between the atoms. Most metals' empty p shells aren't projected on, so their neighbours' counts and shares take in part of that weight.", "The d shell of La is wide enough to take in part of the neighbours' states, so its weight in the filled states and at the Fermi level can be too high.", "The f shell of La is empty in the free atom, so its count is mixed in from other states, and its weight in the filled states and at the Fermi level depends much on the projection."], "structure": {"cell": {"a": 4.332, "c": 10.688}, "sites": [["La", "2g", 0, 0.5, 0.2592], ["Mg", "1a", 0, 0, 0], ["Pd", "1b", 0.5, 0.5, 0], ["Pd", "2g", 0, 0.5, 0.6212], ["Ge", "1c", 0.5, 0.5, 0.5], ["Ge", "1d", 0, 0, 0.5], ["Ge", "2g", 0, 0.5, 0.855]], "relaxed_in": "r²SCAN", "starting_structure": "a calculated one from the Alexandria database"}, "values": {"filled_shells": {"La 5d": {"electrons_per_atom": 2.1, "centre_eV": -2.4, "lower_mark_eV": -7.5, "upper_mark_eV": -0.4}, "La 4f": {"electrons_per_atom": 0.2, "centre_eV": -1.67, "lower_mark_eV": -5.1, "upper_mark_eV": -0.2}, "Pd 4d": {"electrons_per_atom": 9.2, "centre_eV": -3.54, "lower_mark_eV": -5.1, "upper_mark_eV": -1.8}, "Ge 4s": {"electrons_per_atom": 1.4, "centre_eV": -8.6, "lower_mark_eV": -10.3, "upper_mark_eV": -3.2}, "Ge 4p": {"electrons_per_atom": 3.0, "centre_eV": -2.78, "lower_mark_eV": -5.5, "upper_mark_eV": -0.6}}, "states_at_the_fermi_level_per_eV_per_atom": 0.39, "mean_states_per_eV_per_atom_in_ranges_from_the_fermi_level": {"−1.5 to 0 eV": 0.59, "−0.3 to 0 eV": 0.43, "0 to 0.3 eV": 0.38, "0 to 1.5 eV": 0.33}, "shares_at_the_fermi_level_percent": {"Ge 4p": 41, "La 5d": 24, "Pd 4d": 18, "Ge 4s": 6, "La 4f": 5, "the rest": 7}, "states_at_the_fermi_level_per_eV_per_atom_of_its_element": {"La 5d": 0.47, "La 4f": 0.096, "Pd 4d": 0.24, "Ge 4s": 0.055, "Ge 4p": 0.4}}, "ground_state": {"method": "r²SCAN", "program": "our DFT code", "energy_above_hull_meV_per_atom": 19, "magnetic_order": "none"}, "notes_on_the_results": {"notes": ["Within 1.5 eV of the Fermi level the density of states, per eV and atom and averaged over about 0.1 eV, is highest (0.78) at −1.20 eV. Within 1.5 eV of the Fermi level it is lowest (0.23) at +1.20 eV."]}, "run_times": {"this_property": ["Our DFT code, r²SCAN single point with density of states (10 atoms, 256 k-points, 1,350-point k-mesh for the density of states): 20 s on 16 vCPUs (AMD EPYC)."]}}